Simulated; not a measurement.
{"formula": "Na2CeNpBr8", "space_group": "P-1", "property": "band gap", "method": {"name": "HSE06, without phonons or spin–orbit coupling", "program": "dft", "known_error": "We have no test on such magnets, and in our tests on four magnetic dioxides of actinides HSE06 missed the measured gap by 0.3 eV on average."}, "notes": ["Spin–orbit coupling, which is left out, splits a partly filled f shell, and may change this gap markedly.", "The remaining notes are on the crystal's structure and ground state.", "A partly filled 5f shell has several states in r²SCAN, and a calculation can end in one that is up to 0.1 eV per atom above the lowest, with another gap and another ranking of the magnetic orders.", "The ground state's moments on neptunium are the spins alone, without the orbital moments that spin–orbit coupling brings. The real moments on neptunium, and their order, may be quite different, or they may vanish.", "An order of f orbitals can distort a crystal far more here than it really does.", "r²SCAN puts the filled 5f levels of neptunium too high and the empty ones too low, so the real gap may be much wider than r²SCAN's, as it was by 1.5 to 2 eV in our tests of three dioxides.", "r²SCAN+U can choose the wrong magnetic order, or give one to a crystal that really has none."], "caution": "The crystal's structure or ground state is in some doubt; see the notes after the results.", "structure": {"cell": {"a": 6.706, "b": 7.025, "c": 8.883, "alpha": 90.48, "beta": 90.49, "gamma": 92.67}, "sites": [["Na", "2i", 0.4989, 0.4981, 0.7491], ["Ce", "1a", 0, 0, 0], ["Np", "1b", 0, 0, 0.5], ["Br", "2i", 0.2282, 0.8396, 0.7483], ["Br", "2i", 0.2326, 0.8449, 0.2525], ["Br", "2i", 0.2636, 0.3312, 0.4959], ["Br", "2i", 0.2654, 0.3321, 0.9988]], "relaxed_in": "r²SCAN+U (U = 1 eV on Ce)", "starting_structure": "a calculated one from the Alexandria database"}, "values": {"band_gap_eV": 3.36, "gap_type": "direct", "valence_top_at": "Γ", "conduction_bottom_at": "Γ", "least_direct_gap_eV": 3.36, "band_gap_with_spin_orbit_eV": null, "sizes_of_the_largest_moments_within_atomic_spheres_μB": {"Np": 3.76, "Ce": 0.99}}, "ground_state": {"method": "r²SCAN+U", "program": "dft", "energy_above_hull_meV_per_atom": 40, "band_gap_eV": 1.42, "band_gap_with_spin_orbit_eV": 1.18, "magnetic_order": "ferromagnetic", "kind_of_order_is_decided_in_this_method": false}, "notes_on_the_results": {"notes": ["Both edges belong to the majority spin.", "HSE06 with spin–orbit coupling isn't set up here for magnets. The change that the coupling makes in r²SCAN+U would leave a gap of 3.12 eV, but what it does to this partly filled shell there needn't hold in HSE06.", "The remaining notes are on the crystal's structure and ground state.", "The magnetic order is undecided, since the states that were compared may fill their orbitals differently."]}, "run_times": {"this_property": ["HSE06 single point with band energies, 2 runs (12 atoms, 3×3×3 k-mesh, bands at 8 k-points, spin-polarised): 9.2 to 18 min each on 16 vCPUs (Intel Xeon).", "PBEsol+U single point, 2 runs (12 atoms, 8 k-points, spin-polarised): 30 s to 2.0 min each on 4 vCPUs (Intel Xeon).", "PBEsol+U single point (12 atoms, 8 k-points, spin-polarised): 1.8 min on 16 vCPUs (Intel Xeon).", "PBEsol+U search for the lowest filling of the orbitals (12 atoms, 8 k-points, spin-polarised, light settings): 3.9 min on 4 vCPUs (Intel Xeon).", "Together these used 8.2 vCPU-hours."]}}